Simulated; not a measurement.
{"material": "amorphous SiO₂/largely crystalline HfO₂ with an oxide layer of 75% Pa and 25% B", "family": "dipole layers between amorphous silica and largely crystalline hafnia", "design": {"dopant": "B", "codopant": "Pa", "share": 75}, "added_cations_1e14_per_cm2": {"B": 1.81, "Pa": 5.44}, "method": "Learned potentials made this structure. NEP89 quenched the two films, and PET-MAD relaxed them, and then, with every mass set to 25 u, melted the middle of the stack at 5000 K, held it at 3200 K for 4.5 ps, cooled it to 1400 K in 9 ps and then to 100 K, and relaxed it. r²SCAN at 500 eV (PAW, Γ point, dipole correction) then relaxed it for up to 12 steps, towards 0.12 eV/Å. Atoms tagged 0 stayed where the potentials put them, and those tagged 2 moved as one body. The undoped stacks' and crystalline oxides' values were calculated beforehand in the DFT code, with the same PAW files. A threshold shift is the vacuum step of a blank, which is the same stack with a layer of HfO₂, less this stack's.", "check_against_measurements": "This method missed its check: for six elements, differences between mean shifts were 0.32 V off, where 0.25 was allowed and predicting no change gives 0.44. That supports a large change's direction, and not its size. The other quantities are unchecked. No measured shift was compared for B. No measured shift was compared for Pa.", "limits": "There is no silicon channel, gate metal or fixed charge, and the layer was put at the interface by hand. The potentials have no explicit long-range electrostatics. PET-MAD's energies favour large dipoles more than r²SCAN's do, so it probably exaggerates differences between layers. The slab's free faces can set its gap. The melt's height is fixed by an assumed volume for each oxide, which the added thickness mostly repeats.", "note": "This is one small glass. Its step scatters from glass to glass by 0.6 to 1.2 V, depending on the layer, so only the mean of many is a prediction. A state's shares are as the DFT code divides it among the atoms, and another division would give other shares.", "zero_of_the_shifts": "The blank only adds HfO₂ to HfO₂, which should shift nothing, yet its vacuum step lies 0.26 ± 0.05 V from that of the stack with no layer, for an unknown cause. So the zero of these shifts is unsure by about that much, and those from the blank were mostly more negative than the measured ones. This layer's mean shift is negative from the blank and positive from the stack with no layer, so the calculation doesn't show which way it moves a threshold.", "threshold_shift_of_all_cells_V": {"mean": -0.244, "standard_error": 0.064, "cells": 126, "mean_from_the_stack_with_no_layer": 0.022}, "r2SCAN": {"vacuum_step_hafnia_less_silica_eV": -1.285, "slab_gap_eV": 2.547, "highest_filled_state_shares": {"O": 0.94, "Si": 0.04, "Hf": 0.0, "Pa": 0.02, "B": 0.0}, "lowest_empty_state_shares": {"O": 0.1, "Si": 0.0, "Hf": 0.0, "Pa": 0.9, "B": 0.0}, "threshold_shift_V": -0.143, "largest_force_left_eV_per_angstrom": 0.072, "dopants": {"B": {"effective_coordination_number": 2.99, "oxygen_bond_angstrom": 1.372, "share_of_its_oxygens_on_Si": 0.0, "share_of_its_oxygens_on_Hf": 0.67}, "Pa": {"effective_coordination_number": 5.56, "oxygen_bond_angstrom": 2.202, "share_of_its_oxygens_on_Si": 0.42, "share_of_its_oxygens_on_Hf": 0.42}}, "Si_O_Si_bridges": 42, "oxygens_on_one_Si": 13, "O_O_bonds": 0}, "structure_from_the_learned_potentials": {"cell_angstrom": [10.5, 10.5, 29.0], "elements": "O Si Si Si O O O Si O O O Si Si O Si O Si Si Si O Si O O Si O O O Si Si O O O O O Si O O Si O O Si O O O O Si O O Si O O O O Si O Si O O O Si Si O O Si O O O O O O O O O O O O O O O Hf O O O Hf O O O Hf O O Hf O Hf O O O O Hf O O O Hf O O Hf O O Hf Hf Hf O O O Hf O Hf O O O O O Hf Hf Hf Hf O O O Hf Hf O O Hf O O O Hf Hf Hf O Hf O O O O O O O Pa Pa O O O O O O O B B O Pa O O Pa O O O Pa O Pa", "tags": "00111100000110111001000110100110001110100111110011010100111110001101111012212111111212121221211121122221122121122121221212122111122212221121222111111111111111111111111111", "positions_angstrom": [[3.377, 3.662, 5.694], [4.443, 4.417, 6.678], [7.374, 6.808, 8.683], [4.945, 7.978, 12.082], [7.383, 4.736, 12.308], [4.482, 1.948, 15.254], [4.053, 10.207, 8.142], [3.452, 9.07, 7.14], [10.32, 10.194, 5.507], [0.429, 7.787, 6.79], [9.6, 4.135, 7.005], [6.54, 7.105, 14.464], [4.336, 9.927, 9.8], [0.727, 4.237, 5.05], [2.289, 10.383, 11.842], [2.826, 9.854, 10.407], [2.545, 5.885, 11.804], [1.226, 7.245, 8.139], [0.24, 4.218, 8.124], [7.117, 9.4, 19.075], [5.361, 7.169, 6.622], [0.87, 9.965, 7.962], [9.397, 2.346, 5.016], [9.516, 8.478, 9.672], [0.044, 1.782, 9.715], [4.699, 8.564, 6.235], [7.929, 3.427, 10.113], [9.644, 3.925, 5.418], [10.428, 0.563, 8.637], [0.48, 5.899, 14.594], [9.419, 10.097, 9.492], [4.219, 6.012, 6.555], [7.773, 5.666, 7.65], [6.551, 6.678, 5.63], [3.056, 8.892, 14.16], [3.891, 2.814, 10.693], [10.219, 4.12, 9.607], [0.819, 9.331, 6.462], [6.843, 1.436, 18.41], [2.749, 7.837, 7.977], [1.814, 3.294, 5.896], [8.443, 7.986, 8.579], [4.535, 8.996, 13.36], [6.2, 7.249, 12.823], [5.553, 4.694, 10.274], [2.122, 5.897, 14.635], [6.019, 4.172, 6.285], [0.948, 5.666, 8.235], [4.638, 1.67, 11.551], [5.164, 0.69, 10.352], [9.992, 1.498, 7.384], [3.63, 7.086, 11.868], [1.41, 1.772, 5.486], [4.108, 4.149, 9.833], [2.364, 9.515, 6.011], [7.235, 5.285, 6.14], [5.812, 1.986, 12.602], [2.93, 5.106, 10.43], [0.493, 7.87, 9.442], [9.527, 2.918, 10.525], [7.106, 4.684, 10.701], [4.112, 3.984, 8.202], [5.928, 7.349, 8.15], [10.37, 1.303, 5.802], [7.554, 6.166, 10.158], [2.056, 9.213, 12.941], [1.483, 3.366, 7.494], [8.812, 1.646, 11.518], [5.152, 8.7, 10.617], [9.824, 3.843, 11.981], [3.399, 0.948, 12.377], [8.346, 4.826, 5.024], [1.703, 8.854, 20.039], [3.312, 5.216, 22.166], [10.311, 10.466, 22.163], [7.636, 10.408, 13.249], [6.811, 7.744, 21.976], [5.369, 10.346, 16.785], [7.014, 4.32, 16.845], [3.324, 7.41, 19.771], [3.092, 8.206, 17.855], [1.608, 1.31, 20.323], [6.211, 6.647, 18.082], [10.312, 3.742, 23.552], [1.531, 6.381, 20.393], [8.56, 2.449, 23.923], [3.196, 0.693, 18.335], [1.561, 1.079, 22.446], [1.032, 6.956, 17.913], [5.061, 7.701, 23.931], [3.312, 3.741, 23.548], [8.582, 1.346, 20.365], [5.063, 1.078, 22.446], [2.625, 7.461, 14.748], [1.527, 3.757, 19.591], [8.948, 6.96, 16.982], [3.31, 2.49, 21.962], [8.533, 0.253, 18.544], [4.981, 1.33, 20.275], [1.565, 4.889, 23.982], [3.311, 10.463, 22.16], [8.561, 6.334, 22.463], [1.561, 2.448, 23.916], [2.929, 3.08, 17.57], [1.683, 4.845, 17.79], [8.562, 10.145, 23.98], [10.312, 5.218, 22.17], [6.647, 7.56, 19.805], [10.31, 8.998, 23.558], [1.242, 10.367, 18.894], [9.615, 7.975, 13.588], [5.062, 2.448, 23.918], [10.304, 2.494, 21.964], [8.771, 5.043, 16.307], [5.062, 4.888, 23.981], [10.456, 7.547, 19.857], [10.302, 7.745, 21.977], [8.559, 7.702, 23.938], [10.285, 4.351, 17.425], [6.81, 2.492, 21.963], [8.507, 3.83, 19.674], [8.561, 1.082, 22.448], [6.822, 2.804, 19.858], [5.064, 6.33, 22.459], [6.813, 3.741, 23.551], [4.824, 8.835, 19.809], [9.836, 1.605, 13.926], [1.19, 1.529, 15.496], [5.311, 10.436, 18.762], [3.312, 8.997, 23.555], [6.814, 5.217, 22.168], [1.563, 10.144, 23.976], [10.197, 2.81, 19.843], [5.06, 10.144, 23.977], [1.559, 7.702, 23.93], [8.563, 4.89, 23.984], [2.978, 1.335, 16.285], [3.271, 2.527, 19.578], [6.812, 8.996, 23.557], [5.118, 3.66, 19.153], [1.562, 6.331, 22.46], [6.812, 10.464, 22.163], [3.309, 7.742, 21.974], [8.573, 6.832, 20.241], [9.011, 4.1, 14.541], [3.256, 10.052, 15.239], [9.11, 8.246, 11.202], [3.46, 5.727, 18.47], [5.123, 5.151, 17.207], [5.828, 0.289, 14.829], [9.88, 9.381, 19.248], [5.062, 6.428, 20.433], [0.779, 0.371, 11.694], [1.074, 9.214, 17.121], [10.5, 10.09, 14.659], [8.584, 10.158, 16.65], [7.981, 6.328, 14.626], [0.196, 0.964, 14.768], [1.79, 8.099, 17.53], [6.888, 8.591, 15.071], [9.447, 10.166, 12.41], [7.2, 1.821, 15.088], [2.715, 5.187, 13.283], [7.973, 2.704, 13.325], [10.318, 1.381, 18.404], [5.425, 6.281, 15.316], [0.963, 6.283, 11.802], [9.622, 5.893, 12.814], [2.606, 5.141, 15.973], [9.291, 8.501, 15.669]]}, "structure_after_r2SCAN": {"cell_angstrom": [10.5, 10.5, 29.0], "elements": "O Si Si Si O O O Si O O O Si Si O Si O Si Si Si O Si O O Si O O O Si Si O O O O O Si O O Si O O Si O O O O Si O O Si O O O O Si O Si O O O Si Si O O Si O O O O O O O O O O O O O O O Hf O O O Hf O O O Hf O O Hf O Hf O O O O Hf O O O Hf O O Hf O O Hf Hf Hf O O O Hf O Hf O O O O O Hf Hf Hf Hf O O O Hf Hf O O Hf O O O Hf Hf Hf O Hf O O O O O O O Pa Pa O O O O O O O B B O Pa O O Pa O O O Pa O Pa", "tags": "00111100000110111001000110100110001110100111110011010100111110001101111012212111111212121221211121122221122121122121221212122111122212221121222111111111111111111111111111", "positions_angstrom": [[3.377, 3.662, 5.694], [4.443, 4.417, 6.678], [7.373, 6.814, 8.673], [4.683, 7.907, 11.986], [7.314, 4.766, 12.276], [4.379, 1.788, 14.992], [4.053, 10.207, 8.142], [3.452, 9.07, 7.14], [10.32, 10.194, 5.507], [0.429, 7.787, 6.79], [9.6, 4.135, 7.005], [6.23, 6.973, 14.338], [4.254, 9.932, 9.779], [0.727, 4.237, 5.05], [2.208, 10.465, 11.802], [2.721, 9.977, 10.344], [2.36, 5.791, 11.662], [1.226, 7.245, 8.139], [0.24, 4.218, 8.124], [6.705, 9.233, 18.855], [5.361, 7.169, 6.622], [0.87, 9.965, 7.962], [9.397, 2.346, 5.016], [9.532, 8.454, 9.698], [0.032, 1.792, 9.702], [4.699, 8.564, 6.235], [7.82, 3.372, 10.153], [9.644, 3.925, 5.418], [10.428, 0.563, 8.637], [0.346, 5.8, 14.355], [9.484, 10.08, 9.567], [4.219, 6.012, 6.555], [7.773, 5.666, 7.65], [6.551, 6.678, 5.63], [2.807, 8.808, 14.009], [3.905, 2.773, 10.662], [10.115, 4.109, 9.568], [0.819, 9.331, 6.462], [6.451, 1.286, 18.216], [2.749, 7.837, 7.977], [1.814, 3.294, 5.896], [8.444, 7.997, 8.608], [4.299, 8.928, 13.252], [5.894, 7.096, 12.708], [5.47, 4.753, 10.284], [1.979, 5.776, 14.446], [6.019, 4.172, 6.285], [0.948, 5.666, 8.235], [4.63, 1.629, 11.53], [5.159, 0.626, 10.361], [9.992, 1.498, 7.384], [3.35, 7.067, 11.702], [1.41, 1.772, 5.486], [4.063, 4.121, 9.812], [2.364, 9.515, 6.011], [7.235, 5.285, 6.14], [5.828, 1.966, 12.541], [2.802, 5.0, 10.327], [0.507, 7.864, 9.449], [9.47, 2.888, 10.49], [7.026, 4.686, 10.671], [4.112, 3.984, 8.202], [5.928, 7.349, 8.15], [10.37, 1.303, 5.802], [7.551, 6.145, 10.141], [1.84, 9.182, 12.757], [1.483, 3.366, 7.494], [8.782, 1.552, 11.464], [4.976, 8.642, 10.554], [9.697, 3.807, 11.944], [3.403, 0.911, 12.37], [8.346, 4.826, 5.024], [1.179, 8.686, 19.954], [2.882, 5.001, 21.939], [9.88, 10.25, 21.936], [7.653, 10.379, 13.323], [6.38, 7.528, 21.749], [4.832, 10.377, 16.604], [6.7, 4.168, 16.858], [2.858, 7.28, 19.587], [2.4, 8.367, 17.784], [1.157, 1.078, 20.087], [5.805, 6.494, 17.873], [9.881, 3.527, 23.325], [1.091, 6.181, 20.142], [8.13, 2.233, 23.696], [2.821, 0.598, 18.18], [1.131, 0.864, 22.219], [0.683, 6.692, 17.64], [4.63, 7.486, 23.704], [2.882, 3.526, 23.322], [8.181, 1.13, 20.136], [4.633, 0.863, 22.219], [2.47, 7.334, 14.559], [1.183, 3.534, 19.307], [8.646, 6.885, 16.912], [2.88, 2.274, 21.735], [8.151, 0.092, 18.34], [4.596, 1.14, 20.08], [1.135, 4.673, 23.756], [2.881, 10.248, 21.933], [8.131, 6.119, 22.236], [1.13, 2.233, 23.689], [2.83, 3.018, 17.381], [1.368, 4.666, 17.55], [8.131, 9.93, 23.753], [9.882, 5.003, 21.943], [6.203, 7.4, 19.595], [9.88, 8.783, 23.331], [0.938, 10.1, 18.636], [9.503, 7.981, 13.613], [4.631, 2.232, 23.691], [9.874, 2.278, 21.738], [8.395, 4.98, 16.242], [4.632, 4.672, 23.754], [9.986, 7.343, 19.635], [9.872, 7.53, 21.75], [8.128, 7.487, 23.711], [9.957, 4.221, 17.196], [6.38, 2.276, 21.736], [8.206, 3.606, 19.474], [8.13, 0.866, 22.221], [6.489, 2.65, 19.662], [4.633, 6.115, 22.232], [6.382, 3.525, 23.324], [4.384, 8.668, 19.557], [9.765, 1.691, 13.879], [1.031, 1.482, 15.524], [4.934, 10.292, 18.583], [2.881, 8.781, 23.328], [6.383, 5.001, 21.941], [1.132, 9.928, 23.75], [9.884, 2.541, 19.617], [4.63, 9.928, 23.75], [1.128, 7.487, 23.703], [8.133, 4.674, 23.757], [2.915, 1.17, 16.109], [2.934, 2.365, 19.392], [6.381, 8.781, 23.33], [4.759, 3.543, 19.084], [1.131, 6.116, 22.233], [6.382, 10.248, 21.936], [2.879, 7.526, 21.747], [8.119, 6.634, 20.033], [8.767, 4.177, 14.434], [2.796, 9.923, 15.123], [9.14, 8.197, 11.233], [3.098, 5.701, 18.208], [4.757, 4.937, 17.071], [5.875, 0.285, 14.796], [9.456, 9.145, 18.916], [4.613, 6.281, 20.215], [0.755, 0.612, 11.79], [0.393, 8.896, 16.779], [10.228, 10.129, 14.623], [7.922, 10.155, 16.363], [7.761, 6.38, 14.528], [0.035, 0.981, 14.764], [1.217, 7.914, 17.274], [6.493, 8.479, 14.948], [9.483, 10.162, 12.421], [7.086, 1.911, 14.965], [2.593, 5.064, 13.112], [7.935, 2.706, 13.184], [9.951, 1.133, 18.152], [5.192, 6.051, 15.162], [0.776, 6.165, 11.675], [9.463, 5.924, 12.73], [2.403, 4.98, 15.775], [8.867, 8.465, 15.562]]}, "run_times": ["melt and quench of 2 cells with the learned potential PET-MAD, 64 runs (170 atoms): 2,174 to 5,826 s each on 4 vCPUs (AMD EPYC, Intel Xeon).", "r²SCAN relaxation, 128 runs (170 atoms): 224 to 2,794 s each on 16 vCPUs (AMD EPYC, Intel Xeon).", "HSE06 single point, 4 runs (170 atoms): 547 to 1,471 s each on 16 vCPUs (AMD EPYC, Intel Xeon)."]}